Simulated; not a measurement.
{"formula": "TaVO4", "space_group": "Cmmm", "property": "dielectric response", "method": {"name": "r²SCAN+U (U = 1 eV on V) finite displacements for the vibrations and the Born charges, by forces and Berry phases, and HSE06 perturbation theory for the electronic permittivity, at 0 K, in its magnetic order and averaged over that order's domains", "program": "dft", "known_error": "In our tests of this method on magnetic insulators in which HSE06 gave a value, most of them with a U, the electronic permittivity was typically 5% from the measured one (12 crystals, whose mean errors reached 10%), and the static one typically 7% (15, many measured at room temperature, whose mean errors reached 21%)."}, "notes": ["Perturbation theory here doesn't take r²SCAN with spin, so the electronic permittivity is HSE06's, on the same structure.", "The indices and the reflectance, at normal incidence, hold well below the gap and above the vibrations, and the polarisability is by Clausius and Mossotti's relation. A single permittivity is a mean over directions, and the single index and the reflectance follow from the mean electronic permittivity. The principal indices are listed lowest first, and the birefringence is their spread.", "Tensors have x along a and y in the plane of a and b, and a Born tensor is that of the atom at its site's listed position, with a row for each direction of the field. An element's sites are numbered in the structure's order.", "The listed frequencies are harmonic, at Γ and transverse, with each degenerate set given once. Stability away from Γ wasn't calculated.", "The values leave out spin–orbit coupling.", "The remaining notes are on the crystal's structure and ground state.", "In our tests on oxides, the gap in r²SCAN with a U missed measured ones by 0.5 eV on average, and was about as often too wide as too narrow.", "r²SCAN+U can choose the wrong magnetic order, or give one to a crystal that really has none.", "With a U, an order of the d orbitals can distort a crystal far more than it really does."], "caution": "Some of these results are doubtful; see the notes after them.", "values": {"static_permittivity": 61.5, "electronic_permittivity": 5.09, "ionic_permittivity": 56.4, "refractive_index": 2.26, "principal_refractive_indices": [2.057, 2.341, 2.36], "birefringence": 0.303, "reflectance_below_the_gap": 0.149, "electronic_polarisability_Å3_per_formula_unit": 9.19, "static_permittivity_tensor": [[30.3, 0, 0], [0, 14.8, 0], [0, 0, 139]], "electronic_permittivity_tensor": [[5.57, 0, 0], [0, 4.23, 0], [0, 0, 5.48]], "born_charges_e": [{"site": "Ta", "mean": 7.15, "tensor": [[8.16, 0, 0], [0, 4.89, 0], [0, 0, 8.4]]}, {"site": "V", "mean": 4.11, "tensor": [[4.01, 0, 0], [0, 4.09, 0], [0, 0, 4.23]]}, {"site": "O1", "mean": -2.8, "tensor": [[-4.77, 0, 0], [0, -1.08, 0], [0, 0, -2.55]]}, {"site": "O2", "mean": -2.83, "tensor": [[-1.32, 0, 0], [0, -3.41, 0], [0, 0, -3.76]]}], "infrared_active_frequencies_cm-1": [75, 262, 272, 306, 328, 345, 433, 480, 519], "permittivity_that_each_adds": [38.3, 6.46, 0.1, 6.38, 2.38, 0.01, 0.02, 1.06, 1.76], "other_optical_frequencies_cm-1": [146, 377, 424, 521, 629, 818], "highest_polar_longitudinal_frequency_cm-1": 829}, "structure": {"cell": {"a": 6.534, "b": 6.668, "c": 3.062}, "sites": [["Ta", "2a", 0, 0, 0], ["V", "2c", 0.5, 0, 0.5], ["O", "4g", 0.3003, 0, 0], ["O", "4j", 0, 0.193, 0.5]], "relaxed_in": "r²SCAN+U (U = 1 eV on V)", "starting_structure": "a calculated one from the Materials Project"}, "ground_state": {"method": "r²SCAN+U", "program": "dft", "energy_above_hull_meV_per_atom": 39, "magnetic_order": "antiferromagnetic"}, "notes_on_the_results": {"notes": ["Of the 56.4 that the ions add to the mean permittivity, 38.3 comes from the vibration at 75 cm⁻¹ (kinetic energy 38% Ta, 35% O and 27% V), 6.46 from that at 262 cm⁻¹ (81% O and 14% Ta) and 6.38 from that at 306 cm⁻¹ (56% O and 44% V). The polar vibrations' mean frequency, weighted by what each adds and taken over inverse squares, is 90 cm⁻¹.", "The lowest optical vibration's kinetic energy is 38% Ta, 35% O and 27% V, and the highest one's 100% O.", "Where the gap without exact exchange is narrow or closed, as it is here, HSE06's electronic permittivity can be far off.", "The structure's symmetry forbids piezoelectricity.", "For comparison, the crystal was relaxed again and calculated wholly in PBEsol, with a U of 2.4 eV on V. Its volume there is 0.6% smaller. Its gap on the k-mesh is then 0.82 eV. That gives a mean electronic permittivity of 6.66 and a static one of 61.3, with the lowest vibration at 78 cm⁻¹. That relaxation, and any run in PBEsol with phonons or Berry phases, count in this record's times, but not in its values.", "The remaining notes are on the crystal's structure and ground state.", "The crystal's relaxation began in space group C2/m with 24 atoms in the primitive cell, and ended within 0.03 Å of the higher symmetry of space group Cmmm.", "The crystal lies 39 meV per atom above another structure of this formula, one from the Materials Project in space group I4_1md."]}, "run_times": {"this_property": ["r²SCAN+U finite-difference Γ-point phonons with their ground state, 2 runs (12 atoms, spin-polarised): 8.2 min (168 k-points) and 27 min (640 k-points) on 16 vCPUs (Intel Xeon).", "r²SCAN+U single point with Berry-phase polarisation, 13 runs (12 atoms, 384 k-points, spin-polarised): 26 to 86 s each on 16 vCPUs, summing to 11 min.", "HSE06 single point (12 atoms, 60 k-points, spin-polarised): 11 min on 16 vCPUs (Intel Xeon).", "HSE06 DFPT permittivity and Born charges with their ground state (12 atoms, 60 k-points, further k-points of its own for the field's response, spin-polarised): 7.0 min on 32 vCPUs (Intel Xeon).", "PBEsol+U single point, 4 runs (48 atoms, spin-polarised): from 13 s (16 k-points) to 2.2 min (96 k-points) on 16 vCPUs (Intel Xeon), summing to 4.2 min.", "PBEsol+U single point (12 atoms, 270 k-points, spin-polarised): 35 s on 4 vCPUs (Intel Xeon).", "PBEsol+U search for the lowest filling of the orbitals (48 atoms, 8 k-points, spin-polarised, light settings): 7.4 min on 16 vCPUs (Intel Xeon).", "PBEsol+U relaxation (48 atoms, 48 k-points, spin-polarised, 5 steps): 66 s on 16 vCPUs (Intel Xeon).", "PBEsol+U single point with band energies, 2 runs (12 atoms, 270 k-points, spin-polarised): 7 s (bands at 32 k-points) and 10 s (bands at 223 k-points) on 16 vCPUs (Intel Xeon).", "PBEsol+U DFPT Γ-point phonons, permittivity and Born charges with their ground state (12 atoms, 160 k-points, further k-points of its own for the field's response, spin-polarised): 2.3 min on 16 vCPUs (Intel Xeon).", "PBEsol+U DFPT Γ-point phonons with their ground state (12 atoms, 640 k-points, spin-polarised): 4.6 min on 16 vCPUs (Intel Xeon).", "Together these used 24 vCPU-hours."]}}